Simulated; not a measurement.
{"material": "amorphous P₁₂Ge₁₁As₉Se₆₈", "family": "selector and phase-change alloys", "design": {"base": "Se", "second": "As", "second_percent": 9, "third": "Ge", "third_percent": 11, "fourth": "P", "fourth_percent": 12}, "nominal_atomic_percent": {"As": 9.0, "Ge": 11.0, "P": 12.0, "Se": 68.0}, "method": "One cell of this glass, which learned potentials quenched from the melt and DFT then relaxed. One cell's values scatter about the glass's. The melts were cooled under a load, which was chosen to bring six trial glasses near their measured densities. So fast a quench leaves more disorder than a real glass has, and the composition may really crystallise or unmix. VASP then calculated the cells in r²SCAN+rVV10 at one k-point, without spin. A cell counts as relaxed if no force is over 0.15 eV/Å. A learned potential proposes how the ions follow a strain or a field, and directions in which it slides are pinned. That can leave one cell's modulus a fifth too high. The moduli are Voigt's averages, an upper bound. Neighbours are counted within 0.4 Å of the sum of their covalent radii but not across four-membered rings, and their means are over the atoms. The mean bond length averages each kind of bond's median. The formation energy is from the elements' crystals and molecules, whose runs had their own cutoff and k-meshes, with no correction. The electrons' responses are plain r²SCAN's. The spectrum is of independent electrons on a finer mesh, with the empty bands raised by HSE06's shift. Tauc's line is fitted where α is 100,000 to 400,000 per cm. The index is at 1550 nm, from that spectrum alone. The index leaves out the defects' absorption, below the Tauc gap or under 0.25 eV in r²SCAN. A nearly gapless cell's index can be a fifth from the others'.", "check_against_measurements": {"summary": "Against measurements on chalcogenide films and glasses, this method's mean error, and its root-mean-square error in a change, were: density 3% low and 4% (32 cases, and 1 with no value); Young's modulus 14% low and 20% (32 cases); index 7% high and 11% (18 cases); dielectric constant κ 4% high and 24% (8 cases, and 2 with no value); Tauc gap 22% low and 29% (27 cases). Over amorphous materials of all sorts, they were 1% high and 2% for 50 bond lengths, and 1% high and 13% for 53 coordination numbers. Between like materials the Tauc gap did no better than predicting no change. There were too few cases to judge dielectric constant κ. No formation energy or thermal conductivity was compared.", "properties": {"density": {"bar": "met", "least_change_taken_as_resolved": "10%"}, "Young's modulus": {"bar": "missed, with an error in a change of 20%, against a bar of 13% and 44% for predicting no change", "least_change_taken_as_resolved": "22%"}, "refractive index": {"bar": "missed, with an error in a change of 11%, against a bar of 3.5% and 22% for predicting no change", "least_change_taken_as_resolved": "13%"}, "mean bond length": {"bar": "missed, with an error in a change of 2.7% among films, against a bar of 2% and 22% for predicting no change", "least_change_taken_as_resolved": "4%"}, "mean coordination number": {"bar": "missed, with an error in a change of 13% (15% among films), against a bar of 10% and 69% for predicting no change", "least_change_taken_as_resolved": "17%"}}, "failed": {"Tauc gap, between like materials": "an error in a change of 29%, against a bar of 9% and 24% for predicting no change"}}, "atoms_in_the_cell": {"As": 9, "Ge": 11, "P": 13, "Se": 70}, "density_g_per_cm3": 4.104, "youngs_modulus_gpa": 18.467, "mean_coordination": 2.427, "mean_bond_length_angstrom": 2.359, "formation_energy_ev_per_atom": -0.053, "static_dielectric_constant": 12.058, "refractive_index": 2.73, "tauc_gap_ev": 1.461, "bulk_modulus_gpa": 14.882, "shear_modulus_gpa": 7.14, "electronic_dielectric_constant": 7.231, "hse06_gap_between_levels_at_gamma_ev": 1.473, "failures": [], "structure_from_the_learned_potential": {"cubic_cell_side_angstrom": 14.432, "positions_angstrom": {"As": [[7.018, 0.903, 7.525], [8.645, 0.437, 4.496], [1.086, 8.6, 4.73], [9.373, 0.446, 10.688], [14.199, 14.261, 5.709], [6.836, 10.816, 2.323], [1.26, 12.049, 7.798], [1.02, 8.088, 12.109], [4.236, 4.512, 10.572]], "Ge": [[12.865, 13.435, 2.296], [4.0, 14.101, 5.983], [8.731, 8.694, 11.414], [11.105, 13.429, 13.419], [4.749, 13.162, 0.661], [13.619, 3.626, 5.396], [6.281, 7.168, 13.604], [5.993, 3.675, 14.0], [7.208, 3.376, 2.467], [7.246, 9.247, 5.533], [4.376, 6.914, 5.918]], "P": [[8.775, 8.57, 8.081], [5.282, 11.873, 12.076], [2.637, 0.073, 3.268], [5.91, 4.748, 7.64], [13.752, 9.544, 9.56], [10.549, 9.834, 8.528], [1.86, 4.674, 12.665], [9.048, 8.627, 0.693], [10.145, 3.659, 4.388], [3.676, 10.331, 9.481], [10.291, 2.33, 13.601], [12.133, 9.58, 2.046], [0.638, 1.085, 3.719]], "Se": [[14.06, 10.199, 7.412], [7.256, 1.92, 0.583], [8.558, 7.008, 9.689], [5.111, 12.186, 9.856], [6.497, 13.207, 2.276], [2.772, 0.095, 1.048], [0.179, 14.287, 11.37], [2.601, 0.403, 7.609], [4.281, 1.285, 4.1], [7.259, 7.475, 1.357], [10.364, 1.64, 3.354], [0.733, 7.727, 9.73], [12.375, 13.112, 4.577], [13.617, 7.917, 1.461], [5.274, 4.627, 1.694], [12.089, 1.082, 12.829], [6.54, 9.039, 12.195], [10.137, 7.984, 13.255], [9.3, 0.545, 6.841], [9.575, 10.703, 10.4], [14.382, 12.242, 13.805], [0.746, 2.843, 13.513], [4.038, 10.891, 0.478], [3.597, 10.361, 7.281], [5.425, 4.83, 5.414], [13.482, 13.185, 8.38], [12.393, 11.508, 12.805], [11.893, 4.497, 8.129], [5.25, 8.583, 4.448], [2.144, 6.472, 5.284], [12.342, 3.541, 10.189], [13.341, 7.677, 4.956], [12.188, 4.476, 3.674], [11.201, 5.268, 11.487], [8.333, 10.879, 4.211], [1.295, 3.129, 4.318], [14.095, 0.878, 9.265], [14.392, 11.726, 1.672], [7.902, 4.242, 8.085], [12.821, 1.657, 6.465], [8.572, 10.786, 0.562], [8.961, 2.555, 11.765], [7.305, 5.236, 12.732], [0.104, 6.061, 13.054], [7.093, 0.383, 9.905], [7.112, 2.342, 4.649], [13.97, 5.166, 7.19], [4.559, 2.76, 12.346], [10.716, 13.382, 1.355], [5.309, 14.022, 12.949], [1.253, 8.621, 2.241], [3.328, 7.504, 11.832], [6.16, 13.263, 6.46], [8.852, 7.516, 6.116], [1.731, 11.438, 10.087], [3.97, 7.155, 14.109], [10.45, 7.956, 2.289], [2.745, 12.589, 4.39], [7.071, 10.026, 7.798], [13.858, 1.176, 1.862], [3.134, 11.287, 12.76], [11.898, 8.141, 9.161], [11.438, 4.341, 13.583], [12.582, 9.814, 4.29], [8.899, 13.352, 12.558], [1.859, 1.103, 12.332], [4.414, 3.269, 8.484], [9.044, 4.877, 2.736], [5.142, 6.882, 8.182], [1.87, 4.266, 10.403]]}}, "structure_relaxed_by_dft": {"cubic_cell_side_angstrom": 14.415, "positions_angstrom": {"As": [[7.109, 1.208, 7.765], [8.515, 0.546, 4.737], [1.63, 8.592, 3.642], [9.279, 0.472, 10.905], [14.18, 14.34, 5.801], [6.923, 10.826, 2.3], [1.356, 12.088, 7.691], [0.959, 7.98, 12.0], [4.257, 3.954, 10.217]], "Ge": [[12.773, 13.438, 2.445], [4.067, 14.101, 6.106], [8.63, 8.624, 11.318], [10.993, 13.376, 13.577], [4.747, 13.136, 0.678], [13.673, 3.695, 5.491], [6.19, 7.046, 13.568], [5.852, 3.614, 14.361], [7.211, 3.534, 2.789], [7.298, 9.215, 5.372], [4.047, 7.318, 5.98]], "P": [[8.816, 8.577, 7.968], [5.369, 11.825, 12.1], [2.698, 0.089, 3.374], [5.878, 4.711, 7.718], [13.828, 9.598, 9.411], [10.465, 9.926, 8.574], [1.825, 4.559, 12.506], [9.004, 8.579, 0.549], [10.155, 3.707, 4.622], [3.909, 10.408, 9.301], [10.37, 2.374, 13.803], [12.022, 9.586, 1.967], [0.641, 1.1, 3.762]], "Se": [[14.078, 10.123, 7.251], [7.356, 2.044, 0.966], [8.61, 6.967, 9.549], [5.253, 12.245, 9.869], [6.549, 13.209, 2.248], [2.752, 0.06, 1.163], [0.166, 14.115, 11.472], [2.495, 0.294, 7.681], [4.31, 1.348, 4.22], [7.252, 7.424, 1.294], [10.264, 1.71, 3.523], [0.761, 7.733, 9.593], [12.383, 13.059, 4.733], [13.368, 7.953, 1.024], [5.306, 4.765, 2.03], [11.999, 1.006, 12.88], [6.431, 8.892, 12.105], [10.1, 7.937, 13.114], [9.35, 0.639, 7.039], [9.345, 10.721, 10.382], [14.323, 12.172, 13.929], [0.588, 2.815, 13.39], [4.143, 10.817, 0.494], [3.909, 10.602, 7.078], [5.833, 5.537, 5.675], [13.554, 13.069, 8.383], [12.289, 11.458, 12.988], [11.846, 4.959, 7.84], [5.413, 8.576, 4.199], [2.689, 6.486, 3.952], [11.544, 3.563, 9.669], [14.017, 7.634, 4.378], [12.149, 4.6, 3.881], [10.835, 5.136, 11.352], [8.457, 10.919, 4.165], [1.288, 3.175, 4.274], [14.009, 0.746, 9.398], [14.257, 11.683, 1.823], [7.854, 4.057, 8.299], [12.758, 1.754, 6.505], [8.593, 10.748, 0.429], [8.818, 2.468, 12.128], [7.073, 5.055, 12.777], [14.367, 5.905, 12.676], [7.017, 0.604, 10.126], [7.043, 2.51, 4.958], [14.146, 5.203, 7.266], [4.266, 2.653, 13.067], [10.601, 13.411, 1.526], [5.167, 14.004, 12.909], [1.142, 8.722, 1.165], [3.286, 7.358, 11.821], [6.254, 13.455, 6.622], [9.091, 7.622, 5.995], [1.904, 11.385, 9.918], [3.89, 7.156, 14.142], [10.405, 7.939, 2.161], [2.917, 12.583, 4.51], [6.914, 9.797, 7.684], [13.78, 1.16, 1.936], [3.251, 11.098, 12.746], [11.868, 8.291, 9.26], [11.571, 4.326, 13.388], [12.607, 9.507, 4.2], [8.794, 13.274, 12.705], [1.813, 0.999, 12.471], [4.368, 3.01, 7.911], [9.057, 5.016, 3.06], [4.901, 6.16, 9.133], [1.867, 4.055, 10.258]]}}, "run_times": ["melt and quench on a learned NEP in LAMMPS, and an anneal on PET-MAD-S 1.6, 6 runs (97 to 103 atoms): 774 to 1,744 s each on 4 vCPUs (AMD EPYC, Intel Xeon).", "r²SCAN+rVV10 relaxation in VASP, 6 runs (97 to 103 atoms): 474 to 2,088 s each on 16 vCPUs (AMD EPYC, Intel Xeon).", "r²SCAN response to a field in VASP, 4 runs (97 to 103 atoms): 1,070 to 3,954 s each on 16 vCPUs (AMD EPYC, Intel Xeon).", "r²SCAN+rVV10 force constants in VASP, 4 runs (97 to 103 atoms): 404 to 796 s each on 16 vCPUs (AMD EPYC, Intel Xeon).", "r²SCAN+rVV10 elastic constants in VASP, 5 runs (97 to 103 atoms): 870 to 2,036 s each on 16 vCPUs (AMD EPYC, Intel Xeon).", "HSE06 levels in VASP, 4 runs (97 to 103 atoms): 220 to 453 s each on 16 vCPUs (AMD EPYC, Intel Xeon).", "r²SCAN optical spectrum in VASP, 4 runs (97 to 103 atoms): 586 to 814 s each on 16 vCPUs (AMD EPYC).", "r²SCAN+rVV10 elastic constants in VASP, with no result: 1,076 s on 16 vCPUs (AMD EPYC)."]}